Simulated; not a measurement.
{"formula": "C19H15ClN2O", "space_group": "P-1", "property": "band gap", "method": {"name": "HSE06, without phonons or spin–orbit coupling, but for the values that name the coupling", "program": "dft", "known_error": ""}, "notes": ["Coordinates of k are in the reciprocal axes of the conventional cell."], "values": {"band_gap_eV": 3.02, "gap_type": "direct", "valence_top_at": "zone-boundary point k = (0.5, −0.5, 0)", "conduction_bottom_at": "zone-boundary point k = (0.5, −0.5, 0)", "least_direct_gap_eV": 3.02, "band_gap_with_spin_orbit_eV": 3.02}, "structure": {"cell": {"a": 5.839, "b": 8.156, "c": 15.855, "alpha": 99.93, "beta": 92.48, "gamma": 99.91}, "sites": [["C", "2i", 0.007, 0.159, 0.3418], ["C", "2i", 0.0597, 0.7363, 0.591], ["C", "2i", 0.1256, 0.0105, 0.3338], ["C", "2i", 0.1828, 0.6245, 0.6268], ["C", "2i", 0.1811, 0.6686, 0.7133], ["C", "2i", 0.2154, 0.8759, 0.1975], ["C", "2i", 0.2388, 0.2131, 0.6741], ["C", "2i", 0.226, 0.7097, 0.0501], ["C", "2i", 0.2756, 0.1569, 0.5877], ["C", "2i", 0.3197, 0.0148, 0.2714], ["C", "2i", 0.3171, 0.1244, 0.9561], ["C", "2i", 0.3312, 0.8346, 0.1198], ["C", "2i", 0.3468, 0.6675, 0.9787], ["C", "2i", 0.3529, 0.6534, 0.3966], ["C", "2i", 0.4115, 0.336, 0.7249], ["C", "2i", 0.3882, 0.5991, 0.3108], ["C", "2i", 0.4248, 0.2493, 0.0235], ["C", "2i", 0.44, 0.0827, 0.8852], ["C", "2i", 0.4776, 0.2239, 0.5531], ["H", "2i", 0.0233, 0.7389, 0.5241], ["H", "2i", 0.0484, 0.6458, 0.0527], ["H", "2i", 0.1474, 0.0597, 0.5479], ["H", "2i", 0.1395, 0.0607, 0.9586], ["H", "2i", 0.1894, -0.0028, 0.3976], ["H", "2i", 0.2628, 0.525, 0.593], ["H", "2i", 0.2501, 0.6225, 0.7669], ["H", "2i", 0.1956, 0.5996, 0.423], ["H", "2i", 0.2656, 0.5705, 0.9252], ["H", "2i", 0.2548, 0.506, 0.2707], ["H", "2i", 0.3623, 0.1375, 0.2519], ["H", "2i", 0.3876, 0.3761, 0.7921], ["H", "2i", 0.3538, -0.0137, 0.8325], ["H", "2i", 0.4794, 0.9875, 0.3001], ["H", "2i", 0.5025, 0.1798, 0.486], ["O", "2i", 0.0664, 0.8006, 0.7336], ["N", "2i", 0.0181, 0.7903, 0.2125], ["N", "2i", 0.037, 0.1466, 0.7075], ["Cl", "2i", 0.2713, 0.3006, 0.1129]], "relaxed_in": "r²SCAN+rVV10", "starting_structure": "a measured one from the Crystallography Open Database"}, "ground_state": {"method": "r²SCAN+rVV10", "program": "dft", "energy_above_hull_meV_per_atom": 274, "band_gap_eV": 2.33, "magnetic_order": "none"}, "notes_on_the_results": {"notes": ["The conduction bands are as low at the zone-boundary point k = (0.5, −0.5, 0.5), to within 0.01 eV.", "Spin–orbit coupling doesn't change the gap in r²SCAN on this structure, and so is taken not to change HSE06's.", "The remaining notes are on the crystal's structure and ground state.", "Its volume ends 8% smaller than in the measured structure from which it began. The calculation leaves out thermal and zero-point expansion."]}, "run_times": {"this_property": ["HSE06 single point with band energies (76 atoms, 12 k-points, bands at 7 k-points): 52 s on 32 vCPUs (Intel Xeon).", "r²SCAN single point, 2 runs (76 atoms): 22 s (18 k-points) and 44 s (64 k-points) on 16 vCPUs (Intel Xeon).", "r²SCAN single point with band energies, 3 runs (76 atoms, 18 k-points): from 23 s (bands at 15 k-points) to 60 s (bands at 74 k-points) on 16 vCPUs (Intel Xeon), summing to 2.1 min.", "r²SCAN+SOC single point with band energies (76 atoms, 18 k-points, with a search for the band edges over many further k-points): 51 s on 16 vCPUs (Intel Xeon).", "Together these used 93 vCPU-minutes.", "Of these, the runs added for a study of the band edges with spin–orbit coupling (methods run: r²SCAN, r²SCAN+SOC) used 66 vCPU-minutes.", "A calculation may also rest on runs that weren't added for it."]}}